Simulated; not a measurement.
{"formula": "PdSe", "space_group": "P4_2/mbc", "property": "large polarons", "method": {"name": "r²SCAN, by Fröhlich's model and Feynman's solution of it, from the band masses, the Born charges and the vibrations at Γ", "program": "dft", "known_error": "In our tests on six simple semiconductors and halides, the electrons' coupling lay within 20% of the value that follows from measurements in five (listed by Devreese, arXiv:cond-mat/0004497) and was half of it in CuCl (whose measured phonon we took from memory), and holes, edges of d or f bands and compounds of Pb, Bi or Po weren't tested."}, "notes": ["Spin–orbit coupling is left out. Where an edge is made of the levels of Se, other than s levels, it can change that carrier's mass severalfold, and the other values change with the mass.", "Masses are in electron masses, at the polar phonons' energy from each band edge, and α is the Fröhlich coupling. The model leaves out short-range forces, which can trap a carrier whatever its α.", "Here k is in the reciprocal vectors of the cell that is given."], "caution": "Some of these results are doubtful; see the notes after them.", "structure": {"cell": {"a": 11.688, "c": 7.057}, "sites": [["Pd", "8g", 0.1128, 0.6128, 0.25], ["Pd", "8h", 0.0448, 0.1303, 0], ["Pd", "8h", 0.2314, 0.3578, 0], ["Se", "8g", 0.4036, 0.9036, 0.25], ["Se", "16i", 0.1103, 0.823, 0.2245]], "relaxed_in": "r²SCAN", "starting_structure": "a measured one from the Crystallography Open Database"}, "values": {"electron_frohlich_coupling": 0.066, "electron_polaron_binding_meV": 1.0, "electron_polaron_mass_m_e": 0.36, "hole_frohlich_coupling": 0.117, "hole_polaron_binding_meV": 1.8, "hole_polaron_mass_m_e": 1.2, "mean_longitudinal_polar_phonon_meV": 15}, "ground_state": {"method": "r²SCAN", "program": "dft", "energy_above_hull_meV_per_atom": 0, "magnetic_order": "none"}, "notes_on_the_results": {"notes": ["ε∞ is 22.56 and ε₀ is 24.5, and 1/ε∞ − 1/ε₀, as a mean over directions, is 0.00347. The longitudinal polar modes that screen most lie between 12 and 29 meV.", "Electrons, at a point near k = (0.47, 0, 0.5): the conductivity mass is 0.35, and α uses ⟨√m⟩² = 0.40. Summed over the polar modes, α is 0.07, and with a mean phonon of 15 meV the length √(ħ/2mω) is 25.2 Å. The polaron is bound by 1.0 meV, and its mass is 0.36. Another valley at a point near k = (0, 0, 0.35), 0.05 eV further from the gap, is left out.", "Holes, at Γ: the conductivity mass is 1.2, and α uses ⟨√m⟩² = 1.2. Summed over the polar modes, α is 0.12, and with a mean phonon of 15 meV the length √(ħ/2mω) is 14.3 Å. The polaron is bound by 1.8 meV, and its mass is 1.2. Another valley at Z, 0.05 eV further from the gap, is left out.", "With so narrow a calculated gap, ε∞ and a light band's mass can be far off, and the polarons' values with them.", "The remaining notes are on the crystal's structure and ground state.", "In r²SCAN, a gap as narrow as this crystal's is often half the real one, or less."]}, "run_times": {"this_property": ["r²SCAN DFPT Γ-point phonons, permittivity and Born charges with their ground state (48 atoms, 54 k-points, further k-points of its own for the field's response): 19 min on 16 vCPUs (AMD EPYC).", "r²SCAN single point with band energies, 6 runs (48 atoms, 24 k-points): from 14 s (bands at 3 k-points) to 2.3 min (bands at 99 k-points) on 16 vCPUs, summing to 5.6 min.", "r²SCAN single point with band energies, 3 runs (48 atoms, 24 k-points): from 42 s (bands at 5 k-points) to 84 s (bands at 1 k-point) on 4 vCPUs (Intel Xeon), summing to 3.0 min.", "Together these used 6.6 vCPU-hours."]}}